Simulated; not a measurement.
{"property": "hyperfine couplings of a paramagnetic defect, as ESR and ENDOR would see them", "host": "zinc-blende GaAs", "formula": "GaAs", "defect": "an interstitial Ru", "symbol": "Ru_i", "charge": 0, "spin_S": "1", "method": "Every coupling is calculated by DFT, and not measured, in the plane-wave PAW program VASP 6.6.1 (a patched build), with the tensors as in Szász, Hornos, Marsman and Gali (Phys. Rev. B 88, 075202). Each is under its method's name: the screened hybrid HSE06; DD-PBE0, an unscreened hybrid with a share of 1/ε∞ = 0.086 of exact exchange (with ε∞ from r²SCAN in our DFT code); the meta-GGA r²SCAN; or the GGA PBEsol. With less exact exchange a trapped carrier tends to spread further. The cell has 216 sites, on r²SCAN's lattice from our DFT code, with one mean-value k-point, a cutoff of 400 eV and the PAW files As_GW, Ga_GW and Ru_sv_GW. The starting structure and the spin came from an earlier search over sites, shapes and spins, in r²SCAN and HSE06 in our DFT code. HSE06 relaxed it at that spin, aiming at forces under 0.05 eV/Å. Each method was then made self-consistent at that one structure and spin, from HSE06's orbitals. To show the one k-point's error, which is probably smaller in the hybrids, PBEsol was also run on a 2×2×2 Monkhorst–Pack mesh. The contact term includes VASP's perturbative term for the core's polarisation at Ru, which VASP finds with a GGA's potential in every method. It leaves out the frozen core's polarisation at As and Ga. No quadrupole coupling is given for Ga, as the field gradient there depends too much on the PAW file or on spin–orbit coupling. No zero-field splitting is given, since this method can't give one for spins on heavier atoms or on separate anions. The calculation is scalar-relativistic, with no spin–orbit coupling, and so has no g shift and no orbital term. It has no vibrations either. Nuclear spins, moments and abundances are from EasySpin's table, after Stone (IAEA INDC(NDS)-0658 and 0650).", "lab_check": "For transition-metal guests' own nuclei, the method missed its check against 28 measured couplings: HSE06's median error in a coupling's size was 39%, with 8 within 30%. DD-PBE0's was 39%, r²SCAN's 51% and PBEsol's 48%. Even the 16 d³ and d⁵ ions of V to Fe, which have little orbital moment, were all too small in size in HSE06, by 30 to 57%. The 5 d⁷ and d⁸ ions of Co, Ni and Cu, whose orbital term is left out, were all too large, by 15 to 216%. For nuclei other than transition-metal guests' own, the method passed its check against 73 measured couplings of 45 centres: HSE06's median error in a coupling's size was 7%, with 65 within 30%. DD-PBE0's was 7%, r²SCAN's 10% and PBEsol's 19%. HSE06's median error in 16 measured quadrupole couplings' sizes was 8%, and 58 of 71 centres had the point group of their source's model. Signs weren't checked, and many of the measured values were read from abstracts or from others' tables. Another 8 measured centres have no finished calculation.", "known_error": "In tests in HSE06 on a few centres, the largest coupling of the atom with the most spin changed by up to 7% in a cell twice as large (5 centres, in SiC, AlN, Si₃N₄ and HfO₂), by up to 3% with a higher cutoff and finer grids (9 centres), and by under 1% when relaxed further (10). In the first two of those tests, weaker couplings changed by up to 11% and 6%. All of those were at the Γ point. For five more centres in smaller cells of InGaZnO₄, In₂O₃ and ZnO, three of them at a mean-value point, the higher cutoff and finer grids changed none by over 4%. In narrower gaps the spin reaches further, and the errors are larger: for Se⁺ in Si, in PBEsol, 512 sites on a mesh changed the nearest Si's coupling by about 20%, and a weaker one by over a factor of two. Each PAW file was tested on a few small radicals or free ions, against all-electron X2C in PySCF in the same functional, with the coupling's operator by our own code. Each isotope below has VASP's error in a for the worst test with s-like spin, and for the worst with pure p or d spin, whose a comes from polarisation alone, where there was such a test. Those errors are percentages of the all-electron HSE06 value, and a positive one lies on the side away from zero. With p or d spin, much of r²SCAN's and PBEsol's difference from HSE06 in a is this error in the core's treatment, so b and the atoms' spins compare the functionals more fairly. The field gradients weren't tested in that way. Quadrupole couplings of B, Zn, Ga, Ge and In may be somewhat off. Searching 47 defects again, with three times the random moves, found a state that was over 0.1 eV lower at 5 of their 154 stable charges (3%), all in oxides.", "definitions": "Couplings are for H = S·A·I, with the state's whole spin S, and include the sign of the isotope's magnetic moment. The isotropic part a is the contact term. The axial part b is half of the dipolar principal value of largest size, so an axial tensor has a + 2b along its axis and a − b across it. At g = 2, 28.0 MHz splits a line by 1 mT. Vzz is the electric field gradient's principal value of largest size, and η is |Vxx − Vyy|/|Vzz|. In the methods other than HSE06, b and Vzz are from the principal values whose axes lie nearest to HSE06's. An atom's spin is the net spin, in electrons, of all the space that is nearer to it than to any other atom, so a vacancy's is shared among its neighbours. The parts by angular momentum are those within its PAW sphere, which misses much of a diffuse orbital and can take in some of a neighbour's. Places are in Å from the defect's middle. They and the axes are in the Cartesian frame of the primitive cell below. A small v is a vacancy.", "notes": ["Spin lies in the d shell of Ru. Except in high-spin d⁵ and octahedral d³, the missing orbital term can change its couplings by up to a factor of three, or even their sign.", "The quadrupole coupling of Ru may be somewhat off, through its PAW file."], "structure_in_HSE06": {"in_words": "One Ru lies between the sites, with 4 Ga at 2.54 Å and 6 As at 2.86 Å.", "atoms_as_element_x_y_z_spin": ["Ru 0.00 0.00 0.00 1.57", "Ga -1.47 1.47 -1.46 0.01", "Ga 1.47 -1.47 -1.47 0.01", "Ga 1.47 1.47 1.47 0.01", "Ga -1.46 -1.47 1.47 0.01", "As 0.00 0.00 -2.86 0.01", "As 0.00 2.86 0.00 0.01", "As -2.86 0.00 0.00 0.01", "As 0.00 0.00 2.86 0.01", "As 0.00 -2.86 0.00 0.01", "As 2.86 0.00 0.00 0.01"]}, "spin_on_all_atoms_by_element": {"HSE06": {"As": 0.18, "Ga": 0.25, "Ru": 1.57}, "DD-PBE0": {"As": 0.27, "Ga": 0.3, "Ru": 1.43}, "r²SCAN": {"As": 0.22, "Ga": 0.28, "Ru": 1.49}, "PBEsol": {"As": 0.36, "Ga": 0.35, "Ru": 1.28}, "PBEsol on the mesh": {"As": 0.36, "Ga": 0.35, "Ru": 1.28}}, "isotopes": {"¹⁰¹Ru": {"I": "5/2", "γ/2π_MHz/T": -2.195, "Q_barn": 0.46, "natural_abundance_percent": 17.06, "tests_on_radicals": {"with pure d spin": {"all_electron_a_in_HSE06_MHz": 149, "VASP's_error_percent": {"HSE06": 1, "r²SCAN": 4, "PBEsol": 0}}}}, "⁷⁵As": {"I": "3/2", "γ/2π_MHz/T": 7.315, "Q_barn": 0.314, "natural_abundance_percent": 100.0, "tests_on_radicals": {"with s-like spin": {"all_electron_a_in_HSE06_MHz": 1127, "VASP's_error_percent": {"HSE06": 2, "r²SCAN": -3, "PBEsol": 3}}, "with pure p spin": {"all_electron_a_in_HSE06_MHz": -25.0, "VASP's_error_percent": {"HSE06": 43, "r²SCAN": 218, "PBEsol": -30}}, "VASP's_error_in_b_in_HSE06_percent": 1}}, "⁶⁹Ga": {"I": "3/2", "γ/2π_MHz/T": 10.248, "Q_barn": 0.171, "natural_abundance_percent": 60.108, "tests_on_radicals": {"with s-like spin": {"all_electron_a_in_HSE06_MHz": 1783, "VASP's_error_percent": {"HSE06": 1, "r²SCAN": -4, "PBEsol": 1}}, "with pure p spin": {"all_electron_a_in_HSE06_MHz": -310, "VASP's_error_percent": {"HSE06": 6, "r²SCAN": 39, "PBEsol": 2}}, "VASP's_error_in_b_in_HSE06_percent": 3}}}, "about_the_shells": "No symmetry was imposed on the runs. The approximate point group has those of the crystal's operations that keep the nearby atoms within 0.07 Å (0.2 Å in a flexible network, if its bonds match), and the main spins and their couplings within 15%, in HSE06 or on a mesh if one was run. Spins and tensors are averaged over it, since the supercell and its k-point often have less symmetry than the defect. Where they split like nuclei by more than that, the group found is too low. A shell is the nuclei of one element that lie about as far from the defect's middle and whose principal values match within about 5% of the largest, by symmetry or by chance. Its values are their mean, and its place, neighbours and axis are those of one of them. Only the defect's own atoms, those with the most spin and the most strongly coupled are given, and none that lies nearly as close to the defect's image in the next cell. The values are for one frozen structure, whose spin can be gathered on fewer atoms than ESR finds. A real centre that hops or tunnels between like distortions shows their average, and one on another of the host's sites may differ.", "approximate_point_group": "Td", "shells": [{"nucleus": "¹⁰¹Ru", "count": 1, "role": "the defect's own and the one with the most spin in HSE06", "place_Å": "0.00 0.00 0.00", "neighbours": "4 Ga at 2.54 Å and 6 As at 2.86 Å", "spin_on_each_atom": {"HSE06": 1.57, "DD-PBE0": 1.425, "r²SCAN": 1.494, "PBEsol": 1.285, "PBEsol on the mesh": 1.285}, "spin_in_its_sphere_in_HSE06": {"s": 0.005, "p": 0.001, "d": 1.443}, "isotropic_a_MHz": {"HSE06": 78.4, "DD-PBE0": 60.1, "r²SCAN": 93.9, "PBEsol": 40.6, "PBEsol on the mesh": 40.6}, "core's_part_of_a_in_HSE06_MHz": 18.8, "axial_b_MHz": {"HSE06": 0.0, "DD-PBE0": 0.0, "r²SCAN": 0.0, "PBEsol": 0.0, "PBEsol on the mesh": 0.0}, "principal_values_in_HSE06_MHz": [78.4, 78.4, 78.4], "quadrupole_coupling_eQVzz/h_MHz": {"HSE06": 0.0, "DD-PBE0": 0.0, "r²SCAN": 0.0, "PBEsol": 0.0, "PBEsol on the mesh": 0.0}}, {"nucleus": "⁷⁵As", "count": 6, "place_Å": "0.00 0.00 -2.86", "from_the_nearest_atom_with_the_most_spin_Å": 2.86, "neighbours": "4 Ga at 2.45 to 2.50 Å and 1 Ru at 2.86 Å", "spin_on_each_atom": {"HSE06": 0.012, "DD-PBE0": 0.02, "r²SCAN": 0.014, "PBEsol": 0.028, "PBEsol on the mesh": 0.028}, "spin_in_its_sphere_in_HSE06": {"s": 0.007, "d": 0.002}, "isotropic_a_MHz": {"HSE06": 88.6, "DD-PBE0": 90.4, "r²SCAN": 91.0, "PBEsol": 91.1, "PBEsol on the mesh": 91.1}, "axial_b_MHz": {"HSE06": 2.11, "DD-PBE0": 3.06, "r²SCAN": 2.44, "PBEsol": 3.88, "PBEsol on the mesh": 3.87}, "principal_values_in_HSE06_MHz": [92.8, 87.4, 85.7], "axis_of_b_in_HSE06": "0.00 0.00 1.00", "quadrupole_coupling_eQVzz/h_MHz": {"HSE06": 45.5, "DD-PBE0": 50.5, "r²SCAN": 46.7, "PBEsol": 54.2, "PBEsol on the mesh": 54.2}, "η_in_HSE06": 0.86}, {"nucleus": "⁶⁹Ga", "count": 12, "place_Å": "-1.42 -4.25 -1.42", "from_the_nearest_atom_with_the_most_spin_Å": 4.71, "neighbours": "4 As at 2.45 to 2.46 Å", "spin_on_each_atom": {"HSE06": 0.013, "DD-PBE0": 0.015, "r²SCAN": 0.015, "PBEsol": 0.017, "PBEsol on the mesh": 0.017}, "spin_in_its_sphere_in_HSE06": {"s": 0.005, "p": 0.007}, "isotropic_a_MHz": {"HSE06": 36.7, "DD-PBE0": 41.9, "r²SCAN": 41.2, "PBEsol": 46.2, "PBEsol on the mesh": 46.3}, "axial_b_MHz": {"HSE06": 1.65, "DD-PBE0": 1.79, "r²SCAN": 1.85, "PBEsol": 1.81, "PBEsol on the mesh": 1.81}, "principal_values_in_HSE06_MHz": [39.9, 35.2, 34.8], "axis_of_b_in_HSE06": "0.67 0.34 0.67"}, {"nucleus": "⁶⁹Ga", "count": 4, "place_Å": "1.47 -1.47 -1.47", "from_the_nearest_atom_with_the_most_spin_Å": 2.54, "neighbours": "4 As at 2.42 to 2.50 Å and 1 Ru at 2.54 Å", "spin_on_each_atom": {"HSE06": 0.01, "DD-PBE0": 0.013, "r²SCAN": 0.013, "PBEsol": 0.015, "PBEsol on the mesh": 0.015}, "spin_in_its_sphere_in_HSE06": {"s": -0.003, "p": 0.01, "d": -0.002}, "isotropic_a_MHz": {"HSE06": -22.5, "DD-PBE0": -22.0, "r²SCAN": -14.1, "PBEsol": -20.8, "PBEsol on the mesh": -20.7}, "axial_b_MHz": {"HSE06": -2.51, "DD-PBE0": -2.38, "r²SCAN": -2.86, "PBEsol": -2.24, "PBEsol on the mesh": -2.24}, "principal_values_in_HSE06_MHz": [-27.5, -20.0, -20.0], "axis_of_b_in_HSE06": "-0.58 0.58 0.58"}, {"nucleus": "⁷⁵As", "count": 24, "place_Å": "-2.83 -0.01 -5.67", "from_the_nearest_atom_with_the_most_spin_Å": 6.34, "neighbours": "4 Ga at 2.45 to 2.46 Å", "spin_on_each_atom": {"HSE06": 0.003, "DD-PBE0": 0.004, "r²SCAN": 0.004, "PBEsol": 0.005, "PBEsol on the mesh": 0.005}, "spin_in_its_sphere_in_HSE06": {"p": 0.002}, "isotropic_a_MHz": {"HSE06": 5.19, "DD-PBE0": 6.24, "r²SCAN": 6.16, "PBEsol": 7.41, "PBEsol on the mesh": 7.49}, "axial_b_MHz": {"HSE06": 0.54, "DD-PBE0": 0.7, "r²SCAN": 0.66, "PBEsol": 0.84, "PBEsol on the mesh": 0.84}, "principal_values_in_HSE06_MHz": [6.28, 4.7, 4.6], "axis_of_b_in_HSE06": "0.62 -0.45 0.64", "quadrupole_coupling_eQVzz/h_MHz": {"HSE06": -1.85, "DD-PBE0": -1.44, "r²SCAN": -1.62, "PBEsol": -1.07, "PBEsol on the mesh": -1.08}, "η_in_HSE06": 0.82}, {"nucleus": "⁶⁹Ga", "count": 24, "place_Å": "-4.25 -7.09 -1.41", "from_the_nearest_atom_with_the_most_spin_Å": 8.39, "neighbours": "4 As at 2.45 Å", "spin_on_each_atom": {"HSE06": 0.001, "DD-PBE0": 0.002, "r²SCAN": 0.002, "PBEsol": 0.002, "PBEsol on the mesh": 0.002}, "spin_in_its_sphere_in_HSE06": {"p": 0.001}, "isotropic_a_MHz": {"HSE06": 3.83, "DD-PBE0": 5.05, "r²SCAN": 4.69, "PBEsol": 6.32, "PBEsol on the mesh": 6.37}, "axial_b_MHz": {"HSE06": 0.15, "DD-PBE0": 0.2, "r²SCAN": 0.19, "PBEsol": 0.23, "PBEsol on the mesh": 0.23}, "principal_values_in_HSE06_MHz": [4.15, 3.71, 3.65], "axis_of_b_in_HSE06": "0.44 0.53 0.72"}, {"nucleus": "⁶⁹Ga", "count": 12, "place_Å": "-1.42 7.09 -7.08", "from_the_nearest_atom_with_the_most_spin_Å": 10.12, "neighbours": "4 As at 2.45 Å", "spin_on_each_atom": {"HSE06": 0.001, "DD-PBE0": 0.001, "r²SCAN": 0.001, "PBEsol": 0.001, "PBEsol on the mesh": 0.001}, "isotropic_a_MHz": {"HSE06": 1.33, "DD-PBE0": 2.09, "r²SCAN": 1.89, "PBEsol": 3.03, "PBEsol on the mesh": 3.11}, "axial_b_MHz": {"HSE06": 0.02, "DD-PBE0": 0.03, "r²SCAN": 0.02, "PBEsol": 0.05, "PBEsol on the mesh": 0.05}, "principal_values_in_HSE06_MHz": [1.38, 1.33, 1.29]}], "agreement_between_methods": {"about": "Each is against HSE06. The overlap is 1 − Σ|s − s′|/Σ(|s| + |s′|) over all atoms, and is 1 where their spins are the same. The counts and the mean are over the shells above that have a principal value of 5 MHz or more in HSE06, and the mean is of the changes' sizes, in the principal value whose axis lies nearest to that of HSE06's largest.", "DD-PBE0": {"overlap_of_the_atoms'_spins": 0.93, "shells_with_the_same_sign_of_a": "5 of 5", "same_strongest_shell": true, "mean_change_in_the_largest_principal_value_percent": 13}, "r²SCAN": {"overlap_of_the_atoms'_spins": 0.96, "shells_with_the_same_sign_of_a": "5 of 5", "same_strongest_shell": true, "mean_change_in_the_largest_principal_value_percent": 17}, "PBEsol": {"overlap_of_the_atoms'_spins": 0.86, "shells_with_the_same_sign_of_a": "5 of 5", "same_strongest_shell": true, "mean_change_in_the_largest_principal_value_percent": 26}}, "host_crystal": {"space_group": "F-43m", "primitive_cell_Å": ["2.8340 -2.8341 0.0000", "-2.8340 0.0000 -2.8340", "2.8340 2.8341 0.0000"], "supercell_matrix": [[3, 6, 3], [3, 0, 3], [3, 0, -3]], "nearest_image_Å": 17}, "run_times": ["a rough start in PBEsol or PBEsol+U, an HSE06 relaxation, and the couplings in HSE06 and then in the three other methods, and in PBEsol on a mesh, in VASP (217 atoms): 28,727 s on 32 vCPUs (Intel Xeon)."]}